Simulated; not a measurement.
{"material": "amorphous Si₅₈Al₄₂ oxynitride with 18% N", "nominal_atomic_percent": {"Al": 15.9, "N": 11.19, "O": 50.97, "Si": 21.95}, "how_its_cells_were_made": "The learned potential PET-MAD-S 1.6 cooled 6 melts of about 99 atoms (starting temperature 4000 to 4300 K) at 88 to 95 K/ps, with its pressure corrected to DFT's, to 45% of their starting temperature, and then to 300 K in a few ps. VASP, in r²SCAN+rVV10 without spin, then relaxed each glass's atoms and volume at 0 K. Springs kept the hot anions from pairing. So fast a quench leaves more disorder than a real glass has, and the composition may really crystallise or unmix.", "cell": "Number 3 of 6. One cell's values scatter about the glass's.", "atoms_in_the_cell": {"Al": 15, "N": 11, "O": 50, "Si": 22}, "structure": {"method": "A learned potential's quench, last relaxed in r²SCAN+rVV10 by our DFT code.", "cubic_cell_side_angstrom": 10.507, "positions_angstrom": {"Al": [[10.0, 8.92, 6.04], [4.79, 4.12, 4.75], [3.4, 5.4, 8.27], [3.95, 7.06, 6.13], [1.44, 4.75, 2.03], [7.44, 6.57, 9.09], [6.73, 8.2, 6.92], [1.1, 6.71, 5.72], [1.91, 0.8, 9.37], [3.89, 2.46, 8.13], [5.01, 7.26, 1.09], [8.99, 7.93, 0.78], [1.96, 8.01, 8.0], [1.38, 0.92, 6.79], [10.23, 2.91, 7.78]], "N": [[4.78, 7.53, 2.92], [2.52, 7.77, 4.82], [1.65, 0.38, 0.67], [0.91, 10.05, 5.73], [6.43, 4.1, 5.8], [3.12, 0.81, 7.56], [9.09, 2.9, 4.48], [7.02, 1.37, 5.37], [4.3, 4.35, 9.62], [6.93, 4.83, 8.71], [0.83, 4.9, 5.41]], "O": [[9.24, 4.31, 0.48], [4.96, 3.54, 3.15], [5.55, 7.79, 5.59], [8.93, 5.47, 4.29], [3.28, 3.28, 5.16], [6.36, 0.21, 9.97], [2.81, 2.31, 9.55], [2.49, 6.38, 6.94], [7.99, 2.28, 9.82], [9.45, 7.11, 2.21], [10.0, 9.18, 0.22], [7.44, 6.58, 7.09], [0.02, 4.41, 8.71], [0.17, 4.1, 2.88], [10.02, 7.69, 4.76], [0.94, 2.58, 6.33], [0.43, 1.44, 2.92], [2.43, 6.74, 9.21], [3.18, 1.49, 2.81], [8.51, 0.42, 3.42], [6.28, 9.65, 4.08], [6.82, 8.29, 8.76], [2.2, 6.05, 2.85], [8.67, 3.07, 7.03], [4.87, 8.68, 0.09], [3.58, 8.59, 7.31], [3.63, 6.23, 0.85], [8.58, 2.33, 1.86], [6.19, 6.3, 0.08], [7.38, 8.56, 0.75], [0.9, 5.69, 0.45], [1.6, 9.42, 9.12], [5.6, 2.13, 8.34], [4.08, 5.78, 4.75], [9.12, 6.63, 9.86], [2.4, 3.64, 1.22], [3.6, 10.16, 5.2], [4.9, 5.91, 7.3], [5.72, 9.97, 6.92], [7.44, 7.44, 3.83], [1.78, 8.13, 0.91], [5.95, 1.23, 2.74], [0.42, 7.77, 7.09], [1.89, 9.83, 3.14], [6.64, 3.9, 0.77], [0.49, 1.35, 8.36], [8.12, 9.3, 6.31], [4.61, 2.29, 0.84], [2.84, 3.89, 7.48], [7.81, 0.72, 7.92]], "Si": [[8.96, 6.96, 3.72], [10.07, 4.32, 4.34], [6.93, 0.57, 3.81], [7.19, 0.21, 6.55], [4.01, 10.1, 6.78], [6.87, 1.43, 9.05], [9.39, 1.81, 3.16], [2.25, 6.74, 0.32], [8.09, 3.2, 0.64], [6.34, 9.14, 10.16], [5.98, 8.08, 3.99], [2.01, 3.78, 5.98], [7.8, 2.94, 5.66], [5.92, 4.73, 10.06], [1.06, 9.39, 0.21], [3.36, 6.8, 3.62], [2.17, 9.47, 4.69], [1.8, 0.74, 2.33], [4.64, 2.14, 2.46], [6.46, 5.19, 7.13], [3.51, 3.25, 0.17], [10.07, 5.23, 10.0]]}}, "density": {"method": "The volume that VASP's r²SCAN+rVV10 gave after the learned potential's quench.", "known_error": "It was 4% from the measured density (root mean square) in 45 oxide glasses and dense films.", "g_per_cm3": 2.83}, "thermal_conductivity": {"method": "Calculated by the harmonic theory of Allen and Feldman, in r²SCAN+rVV10 without spin, by our plane-wave PAW DFT code. That relaxed the cell's atoms again at its volume, to 0.003 eV/Å, and found its force constants by perturbation theory, at 500 eV and Γ. They were interpolated to 4×4×4 wavevectors, with the long-ranged forces of the Born charges. A mode's diffusivity sums its couplings to the others by the heat flux, and we gave that sum's delta function a Gaussian's standard deviation of 1.6 meV, which is four spacings of the lower half of the modes. The modes have Bose–Einstein statistics, and the structure is frozen at every temperature. Anharmonicity, the long free paths of sound waves, any electrons' heat and a film's interfaces are left out.", "known_error": "It usually reads low, and it failed its check on films. For about 55 bulk oxide glasses at room temperature, it gave a median 0.8 of the measured value, and 0.65 to 1.1 for eight in ten. About a quarter of those were measured as diffusivities, which we multiplied by our own heat capacities. For 19 oxide and nitride films the median was 0.8 too, but that range was 0.5 to 1.6, and it predicted the changes between one laboratory's films no better than assuming none. In–Zn and In–Ga–Zn oxides read 0.45 to 0.75, and no oxide of Hf or Zr could be checked. Other temperatures are nearly unchecked, and the cold values can be much lower still, as Si₃N₄'s was at 100 K.", "at_300_k_w_per_m_k": 1.18, "along_x_y_and_z_at_300_k_w_per_m_k": [1.15, 1.25, 1.14], "by_temperature_w_per_m_k": {"100 K": 0.48, "150 K": 0.735, "200 K": 0.927, "250 K": 1.07, "300 K": 1.18, "400 K": 1.32, "500 K": 1.41, "600 K": 1.46}}, "dielectric_response": {"method": "Perturbation theory in r²SCAN+rVV10 by our DFT code, on a shifted 2×2×2 mesh, with the ions' part from the harmonic modes at Γ. One soft mode can dominate that part in a cell.", "known_error": "These weren't themselves checked against measurements. In 356 oxide cells both constants were a median 2% above those of a method in VASP, whose static constant erred by about 25% against measured oxides. That one was 1.6 to 1.8 times too high for five of nine films with much La or Zr, and only 0.4 to 0.6 of the four highest measured constants, those of Nb₂O₅, SrTa₂O₆, LaLuO₃ and a bismuth borate.", "electronic_dielectric_constant": 2.78, "static_dielectric_constant": 6.27, "mean_born_charges_e": {"Al": 2.76, "N": -2.09, "O": -1.79, "Si": 3.24}}, "run_times": ["r²SCAN+rVV10 relaxation, perturbation theory with a field and Allen–Feldman sums in our DFT code (98 atoms): 359 s on 16 vCPUs (AMD EPYC)."]}